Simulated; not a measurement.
{"formula": "Be2SiO4", "space_group": "R-3", "property": "relaxed structure and ground state", "method": {"name": "optB88-vdW", "program": "VASP 6.6.1", "in_general": "The crystal is relaxed with density functional theory in VASP, a plane-wave PAW code, using optB88-vdW, a nonlocal van der Waals functional, with spin. DFT starts from a learned potential's guess (PET-MAD or PET-OMat) where that lies near the starting structure, and from the starting structure too where the guess goes far. A few collinear magnetic orders are tried wherever a moment survives, and the relaxation keeps the starting symmetry unless such an order lowers it. All this is at 0 K, for perfectly ordered crystals, without zero-point energy, spin–orbit coupling or a Hubbard U. VASP gives the energies, forces and stresses, and our own optimiser moves the atoms and the cell, with the stress corrected for the finite cutoff."}, "structure": {"cell": {"a": 12.539, "c": 8.299}, "sites": [["Be", "18f", 0.0158, 0.21, 0.4156], ["Be", "18f", 0.0175, 0.2116, 0.0844], ["Si", "18f", 0.016, 0.2115, 0.7499], ["O", "18f", 0.0003, 0.6673, 0.5834], ["O", "18f", 0.0868, 0.2088, 0.5844], ["O", "18f", 0.0878, 0.2095, 0.2498], ["O", "18f", 0.0879, 0.2099, 0.9156]], "relaxed_in": "optB88-vdW", "starting_structure": "a measured one from the Crystallography Open Database", "before_relaxation": {"space_group": "R-3", "cell": {"a": 12.472, "c": 8.251}, "sites": [["Be", "18f", 0.0159, 0.2102, 0.4156], ["Be", "18f", 0.0178, 0.2119, 0.0846], ["Si", "18f", 0.016, 0.2116, 0.7499], ["O", "18f", 0.0001, 0.6672, 0.5834], ["O", "18f", 0.0866, 0.2089, 0.5849], ["O", "18f", 0.0885, 0.2097, 0.2497], ["O", "18f", 0.0878, 0.2101, 0.915]]}}, "values": {"volume_Å3_per_atom": 8.97, "density_g_per_cm3": 2.91, "formation_energy_eV_per_atom": -3.024, "band_gap_eV": 5.89, "least_direct_gap_eV": 5.92, "magnetic_order": "none"}, "measured": ["Measured at an unlisted temperature: a = 12.472 Å and c = 8.251 Å (Downs and Gibbs, American Mineralogist 72, 769, 1987; COD 9001088). The relaxed volume is 1.7% larger. In the measured cell, the relaxed fractional coordinates put every atom within 0.01 Å of its measured place."], "notes_on_the_results": {"notes": ["Relaxed Be₂SiO₄: space group R-3, 42 atoms in the primitive cell, 8.97 Å³ per atom, 2.91 g/cm³", "Neighbours: Be1 and Be2 have 4 O at 1.64 to 1.66 Å [BeO₄ tetrahedron, angles 108 to 114°]. Si has 4 O (1 at 1.64 and 3 at 1.65 Å) [SiO₄ tetrahedron]. O1, O2, O3 and O4 have 1 Si at 1.64 to 1.65 Å and 2 Be at 1.64 to 1.66 Å. The shortest Be–Be distance is 2.75 Å, Be–Si 2.77 Å and Si–Si 3.74 Å.", "Formation energy: −3.024 eV per atom, from hcp Be (space group P6_3/mmc), Si (space group Fd-3m) and O₂ molecules.", "Magnetism: no moments survive from a start with parallel spins.", "Band gap (optB88-vdW): 5.89 eV, indirect, from a point near k = (0, 0, 0.39) to Γ. At their nearest, the two edges' k-points lie 0.29 Å⁻¹ apart. The least direct gap is 5.92 eV, at Γ. Here k is in the reciprocal axes of the conventional cell."]}, "run_times": {"this_calculation": ["The learned potential PET-MAD, first guess at the structure, which DFT may not use (42 atoms): 22 s on 4 vCPUs (AMD EPYC).", "VASP, optB88-vdW single point, 2 runs (42 atoms): 95 s (3×3×3 k-mesh, spin-polarised, light settings) and 2.8 min (4×4×4 k-mesh) on 32 vCPUs (AMD EPYC).", "The learned potential PET-OMat, finite-difference Hessian to precondition DFT's relaxation (42 atoms): 12 s on 4 vCPUs (Intel Xeon).", "VASP, optB88-vdW relaxation (42 atoms, 3×3×3 k-mesh, 3 steps): 4.4 min on 32 vCPUs (Intel Xeon).", "VASP, optB88-vdW single point with band energies (42 atoms, 3×3×3 k-mesh, bands at 67 k-points): 6.4 min on 32 vCPUs (AMD EPYC).", "Together these used 8.2 vCPU-hours."]}}